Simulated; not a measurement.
{"series": "dissociative adsorption, as the cover of the other sites changes (reaction: SiH₄(g) → SiH₃* + H*; crystal: Ge; face: (001)-2×1; at the two atoms of one dimer (bare Ge and bare Ge))", "what_changes": "the cover of the other sites", "about": "These values are gathered from the members' own records, and the series may have further members that aren't given here. A pair of members is compared in the methods that have both. The methods disagree on it if two put it in opposite orders, each by more than any stated margin, and it's otherwise too close to tell if one is within that margin. Signs are counted likewise. A percentage is null where the mean size is within the margin. Agreement between methods doesn't show that they're right.", "quantities": [{"quantity": "the barrier from the lowest earlier minimum on the surface to the saddle, in eV", "methods_and_checks": [{"for": ["Cl", "H"], "about": "Plane-wave PAW DFT on slabs in the DFT code, with no zero-point terms. A learned potential proposed the structures, r²SCAN+rVV10 converged them, and any other method is a single point on those. This sort of step missed our check against measurements. Against 3 measured activation energies of hydrides' and HCl's sticking on Si(001) and Ge(001), with zero-point terms added and the lowest of our mechanisms for each, r²SCAN+rVV10 was off by 0.33 eV on average (98% of their mean size), and too low in each. On the same structures the error was 0.26 eV (77%) in HSE06-D3(BJ), 0.21 eV (62%) in rev-vdW-DF2, 0.19 eV (57%) in RPBE. An apparent activation energy of sticking is only a rough measure of the saddle's energy from the gas. RPBE has no dispersion term, so can put a state that dispersion binds, as it does a large adsorbed molecule, far too high. The methods' agreement is therefore also counted without it. A value “on a cluster” is a hybrid's on the slab, corrected to the named method on a cluster that is cut from it, and so isn't independent of that hybrid's."}, {"for": ["none"], "about": "Plane-wave PAW DFT on slabs in the DFT code, with no zero-point terms. A learned potential proposed the structures, r²SCAN+rVV10 converged them, and any other method is a single point on those. This sort of step missed our check against measurements. Against 3 measured activation energies of hydrides' and HCl's sticking on Si(001) and Ge(001), with zero-point terms added and the lowest of our mechanisms for each, r²SCAN+rVV10 was off by 0.33 eV on average (98% of their mean size), and too low in each. On the same structures the error was 0.26 eV (77%) in HSE06-D3(BJ), 0.21 eV (62%) in rev-vdW-DF2, 0.19 eV (57%) in RPBE. An apparent activation energy of sticking is only a rough measure of the saddle's energy from the gas. RPBE has no dispersion term, so can put a state that dispersion binds, as it does a large adsorbed molecule, far too high. The methods' agreement is therefore also counted without it."}], "members": [{"member": "Cl", "note": "Its own record lists a doubt.", "r²SCAN+rVV10": 0.74, "HSE06-D3(BJ)": 0.8, "rev-vdW-DF2": 0.85, "RPBE": 0.53, "ωB97M-V on a cluster": 0.95}, {"member": "H", "r²SCAN+rVV10": 0.53, "HSE06-D3(BJ)": 0.62, "rev-vdW-DF2": 0.67, "RPBE": 0.52, "ωB97M-V on a cluster": 0.8}, {"member": "none", "r²SCAN+rVV10": 0.57, "HSE06-D3(BJ)": 0.68, "rev-vdW-DF2": 0.68, "RPBE": 0.54}], "agreement": {"margin": 0.03, "all methods but RPBE and ωB97M-V on a cluster": {"on_each_member's_sign": {"agree": 3, "disagree": 0}, "on_each_pair's_order": {"agree": 2, "disagree": 0, "too_close_to_tell": 1}}, "all methods": {"on_each_member's_sign": {"agree": 3, "disagree": 0}, "on_each_pair's_order": {"agree": 0, "disagree": 0, "too_close_to_tell": 3}}, "HSE06-D3(BJ) against r²SCAN+rVV10": {"on_each_member's_sign": {"agree": 3, "disagree": 0}, "on_each_pair's_order": {"agree": 3, "disagree": 0}, "mean_difference": 0.0867, "mean_absolute_difference_as_percent_of_the_mean_size": 14.1, "mean_absolute_difference_in_changes_between_members_as_percent_of_their_mean_size": 23.8}, "rev-vdW-DF2 against r²SCAN+rVV10": {"on_each_member's_sign": {"agree": 3, "disagree": 0}, "on_each_pair's_order": {"agree": 2, "disagree": 0, "too_close_to_tell": 1}, "mean_difference": 0.12, "mean_absolute_difference_as_percent_of_the_mean_size": 19.6, "mean_absolute_difference_in_changes_between_members_as_percent_of_their_mean_size": 14.3}, "RPBE against r²SCAN+rVV10": {"on_each_member's_sign": {"agree": 3, "disagree": 0}, "on_each_pair's_order": {"agree": 0, "disagree": 0, "too_close_to_tell": 3}, "mean_difference": -0.0833, "mean_absolute_difference_as_percent_of_the_mean_size": 13.6, "mean_absolute_difference_in_changes_between_members_as_percent_of_their_mean_size": 95.2}, "ωB97M-V on a cluster against r²SCAN+rVV10": {"on_each_member's_sign": {"agree": 2, "disagree": 0}, "on_each_pair's_order": {"agree": 1, "disagree": 0}, "mean_difference": 0.24, "mean_absolute_difference_as_percent_of_the_mean_size": 37.8, "mean_absolute_difference_in_changes_between_members_as_percent_of_their_mean_size": 28.6}}}, {"quantity": "the largest rise on the whole way from the reactants to the products, any desorption included, in eV", "methods_and_checks": [{"for": ["Cl", "H"], "about": "Plane-wave PAW DFT on slabs in the DFT code, with no zero-point terms. A learned potential proposed the structures, r²SCAN+rVV10 converged them, and any other method is a single point on those. This sort of step missed our check against measurements. Against 3 measured activation energies of hydrides' and HCl's sticking on Si(001) and Ge(001), with zero-point terms added and the lowest of our mechanisms for each, r²SCAN+rVV10 was off by 0.33 eV on average (98% of their mean size), and too low in each. On the same structures the error was 0.26 eV (77%) in HSE06-D3(BJ), 0.21 eV (62%) in rev-vdW-DF2, 0.19 eV (57%) in RPBE. An apparent activation energy of sticking is only a rough measure of the saddle's energy from the gas. RPBE has no dispersion term, so can put a state that dispersion binds, as it does a large adsorbed molecule, far too high. The methods' agreement is therefore also counted without it. A value “on a cluster” is a hybrid's on the slab, corrected to the named method on a cluster that is cut from it, and so isn't independent of that hybrid's."}, {"for": ["none"], "about": "Plane-wave PAW DFT on slabs in the DFT code, with no zero-point terms. A learned potential proposed the structures, r²SCAN+rVV10 converged them, and any other method is a single point on those. This sort of step missed our check against measurements. Against 3 measured activation energies of hydrides' and HCl's sticking on Si(001) and Ge(001), with zero-point terms added and the lowest of our mechanisms for each, r²SCAN+rVV10 was off by 0.33 eV on average (98% of their mean size), and too low in each. On the same structures the error was 0.26 eV (77%) in HSE06-D3(BJ), 0.21 eV (62%) in rev-vdW-DF2, 0.19 eV (57%) in RPBE. An apparent activation energy of sticking is only a rough measure of the saddle's energy from the gas. RPBE has no dispersion term, so can put a state that dispersion binds, as it does a large adsorbed molecule, far too high. The methods' agreement is therefore also counted without it."}], "members": [{"member": "Cl", "note": "Its own record lists a doubt.", "r²SCAN+rVV10": 0.74, "HSE06-D3(BJ)": 0.8, "rev-vdW-DF2": 0.85, "RPBE": 0.68, "ωB97M-V on a cluster": 0.95}, {"member": "H", "r²SCAN+rVV10": 0.53, "HSE06-D3(BJ)": 0.62, "rev-vdW-DF2": 0.67, "RPBE": 0.72, "ωB97M-V on a cluster": 0.8}, {"member": "none", "r²SCAN+rVV10": 0.57, "HSE06-D3(BJ)": 0.68, "rev-vdW-DF2": 0.68, "RPBE": 0.75}], "agreement": {"margin": 0.03, "all methods but RPBE and ωB97M-V on a cluster": {"on_each_member's_sign": {"agree": 3, "disagree": 0}, "on_each_pair's_order": {"agree": 2, "disagree": 0, "too_close_to_tell": 1}}, "all methods": {"on_each_member's_sign": {"agree": 3, "disagree": 0}, "on_each_pair's_order": {"agree": 0, "disagree": 2, "too_close_to_tell": 1}}, "HSE06-D3(BJ) against r²SCAN+rVV10": {"on_each_member's_sign": {"agree": 3, "disagree": 0}, "on_each_pair's_order": {"agree": 3, "disagree": 0}, "mean_difference": 0.0867, "mean_absolute_difference_as_percent_of_the_mean_size": 14.1, "mean_absolute_difference_in_changes_between_members_as_percent_of_their_mean_size": 23.8}, "rev-vdW-DF2 against r²SCAN+rVV10": {"on_each_member's_sign": {"agree": 3, "disagree": 0}, "on_each_pair's_order": {"agree": 2, "disagree": 0, "too_close_to_tell": 1}, "mean_difference": 0.12, "mean_absolute_difference_as_percent_of_the_mean_size": 19.6, "mean_absolute_difference_in_changes_between_members_as_percent_of_their_mean_size": 14.3}, "RPBE against r²SCAN+rVV10": {"on_each_member's_sign": {"agree": 3, "disagree": 0}, "on_each_pair's_order": {"agree": 0, "disagree": 2, "too_close_to_tell": 1}, "mean_difference": 0.103, "mean_absolute_difference_as_percent_of_the_mean_size": 23.4, "mean_absolute_difference_in_changes_between_members_as_percent_of_their_mean_size": 119.0}, "ωB97M-V on a cluster against r²SCAN+rVV10": {"on_each_member's_sign": {"agree": 2, "disagree": 0}, "on_each_pair's_order": {"agree": 1, "disagree": 0}, "mean_difference": 0.24, "mean_absolute_difference_as_percent_of_the_mean_size": 37.8, "mean_absolute_difference_in_changes_between_members_as_percent_of_their_mean_size": 28.6}}}, {"quantity": "the saddle's energy from the gas, in eV", "methods_and_checks": [{"for": ["Cl", "H"], "about": "Plane-wave PAW DFT on slabs in the DFT code, with no zero-point terms. A learned potential proposed the structures, r²SCAN+rVV10 converged them, and any other method is a single point on those. This sort of step missed our check against measurements. Against 3 measured activation energies of hydrides' and HCl's sticking on Si(001) and Ge(001), with zero-point terms added and the lowest of our mechanisms for each, r²SCAN+rVV10 was off by 0.33 eV on average (98% of their mean size), and too low in each. On the same structures the error was 0.26 eV (77%) in HSE06-D3(BJ), 0.21 eV (62%) in rev-vdW-DF2, 0.19 eV (57%) in RPBE. An apparent activation energy of sticking is only a rough measure of the saddle's energy from the gas. RPBE has no dispersion term, so can put a state that dispersion binds, as it does a large adsorbed molecule, far too high. The methods' agreement is therefore also counted without it. A value “on a cluster” is a hybrid's on the slab, corrected to the named method on a cluster that is cut from it, and so isn't independent of that hybrid's."}, {"for": ["none"], "about": "Plane-wave PAW DFT on slabs in the DFT code, with no zero-point terms. A learned potential proposed the structures, r²SCAN+rVV10 converged them, and any other method is a single point on those. This sort of step missed our check against measurements. Against 3 measured activation energies of hydrides' and HCl's sticking on Si(001) and Ge(001), with zero-point terms added and the lowest of our mechanisms for each, r²SCAN+rVV10 was off by 0.33 eV on average (98% of their mean size), and too low in each. On the same structures the error was 0.26 eV (77%) in HSE06-D3(BJ), 0.21 eV (62%) in rev-vdW-DF2, 0.19 eV (57%) in RPBE. An apparent activation energy of sticking is only a rough measure of the saddle's energy from the gas. RPBE has no dispersion term, so can put a state that dispersion binds, as it does a large adsorbed molecule, far too high. The methods' agreement is therefore also counted without it."}], "members": [{"member": "Cl", "note": "Its own record lists a doubt.", "r²SCAN+rVV10": 0.01, "HSE06-D3(BJ)": -0.02, "rev-vdW-DF2": 0.23, "RPBE": 0.68, "ωB97M-V on a cluster": 0.19}, {"member": "H", "r²SCAN+rVV10": 0.2, "HSE06-D3(BJ)": 0.17, "rev-vdW-DF2": 0.38, "RPBE": 0.72, "ωB97M-V on a cluster": 0.37}, {"member": "none", "r²SCAN+rVV10": 0.2, "HSE06-D3(BJ)": 0.2, "rev-vdW-DF2": 0.4, "RPBE": 0.75}], "agreement": {"margin": 0.03, "all methods but RPBE and ωB97M-V on a cluster": {"on_each_member's_sign": {"agree": 2, "disagree": 0, "too_close_to_tell": 1}, "on_each_pair's_order": {"agree": 2, "disagree": 0, "too_close_to_tell": 1}}, "all methods": {"on_each_member's_sign": {"agree": 2, "disagree": 0, "too_close_to_tell": 1}, "on_each_pair's_order": {"agree": 2, "disagree": 0, "too_close_to_tell": 1}}, "HSE06-D3(BJ) against r²SCAN+rVV10": {"on_each_member's_sign": {"agree": 2, "disagree": 0, "too_close_to_tell": 1}, "on_each_pair's_order": {"agree": 2, "disagree": 0, "too_close_to_tell": 1}, "mean_difference": -0.02, "mean_absolute_difference_as_percent_of_the_mean_size": 14.6, "mean_absolute_difference_in_changes_between_members_as_percent_of_their_mean_size": 15.8}, "rev-vdW-DF2 against r²SCAN+rVV10": {"on_each_member's_sign": {"agree": 2, "disagree": 0, "too_close_to_tell": 1}, "on_each_pair's_order": {"agree": 2, "disagree": 0, "too_close_to_tell": 1}, "mean_difference": 0.2, "mean_absolute_difference_as_percent_of_the_mean_size": 146.3, "mean_absolute_difference_in_changes_between_members_as_percent_of_their_mean_size": 21.1}, "RPBE against r²SCAN+rVV10": {"on_each_member's_sign": {"agree": 2, "disagree": 0, "too_close_to_tell": 1}, "on_each_pair's_order": {"agree": 2, "disagree": 0, "too_close_to_tell": 1}, "mean_difference": 0.58, "mean_absolute_difference_as_percent_of_the_mean_size": 424.4, "mean_absolute_difference_in_changes_between_members_as_percent_of_their_mean_size": 78.9}, "ωB97M-V on a cluster against r²SCAN+rVV10": {"on_each_member's_sign": {"agree": 1, "disagree": 0, "too_close_to_tell": 1}, "on_each_pair's_order": {"agree": 1, "disagree": 0}, "mean_difference": 0.175, "mean_absolute_difference_as_percent_of_the_mean_size": 166.7, "mean_absolute_difference_in_changes_between_members_as_percent_of_their_mean_size": 5.3}}}, {"quantity": "the adsorption energy, in eV", "methods_and_checks": [{"for": ["Cl", "H"], "about": "Plane-wave PAW DFT on slabs in the DFT code, with no zero-point terms. A learned potential proposed the structures, r²SCAN+rVV10 converged them, and any other method is a single point on those. This sort of step missed our check against measurements. Against 3 measured activation energies of hydrides' and HCl's sticking on Si(001) and Ge(001), with zero-point terms added and the lowest of our mechanisms for each, r²SCAN+rVV10 was off by 0.33 eV on average (98% of their mean size), and too low in each. On the same structures the error was 0.26 eV (77%) in HSE06-D3(BJ), 0.21 eV (62%) in rev-vdW-DF2, 0.19 eV (57%) in RPBE. An apparent activation energy of sticking is only a rough measure of the saddle's energy from the gas. RPBE has no dispersion term, so can put a state that dispersion binds, as it does a large adsorbed molecule, far too high. The methods' agreement is therefore also counted without it. A value “on a cluster” is a hybrid's on the slab, corrected to the named method on a cluster that is cut from it, and so isn't independent of that hybrid's."}, {"for": ["none"], "about": "Plane-wave PAW DFT on slabs in the DFT code, with no zero-point terms. A learned potential proposed the structures, r²SCAN+rVV10 converged them, and any other method is a single point on those. This sort of step missed our check against measurements. Against 3 measured activation energies of hydrides' and HCl's sticking on Si(001) and Ge(001), with zero-point terms added and the lowest of our mechanisms for each, r²SCAN+rVV10 was off by 0.33 eV on average (98% of their mean size), and too low in each. On the same structures the error was 0.26 eV (77%) in HSE06-D3(BJ), 0.21 eV (62%) in rev-vdW-DF2, 0.19 eV (57%) in RPBE. An apparent activation energy of sticking is only a rough measure of the saddle's energy from the gas. RPBE has no dispersion term, so can put a state that dispersion binds, as it does a large adsorbed molecule, far too high. The methods' agreement is therefore also counted without it."}], "members": [{"member": "Cl", "note": "Its own record lists a doubt.", "r²SCAN+rVV10": -0.73, "HSE06-D3(BJ)": -0.82, "rev-vdW-DF2": -0.62, "RPBE": 0.15, "ωB97M-V on a cluster": -0.76}, {"member": "H", "r²SCAN+rVV10": -0.33, "HSE06-D3(BJ)": -0.45, "rev-vdW-DF2": -0.29, "RPBE": 0.2, "ωB97M-V on a cluster": -0.43}, {"member": "none", "r²SCAN+rVV10": -0.37, "HSE06-D3(BJ)": -0.48, "rev-vdW-DF2": -0.28, "RPBE": 0.21}], "agreement": {"margin": 0.03, "all methods but RPBE and ωB97M-V on a cluster": {"on_each_member's_sign": {"agree": 3, "disagree": 0}, "on_each_pair's_order": {"agree": 2, "disagree": 0, "too_close_to_tell": 1}}, "all methods": {"on_each_member's_sign": {"agree": 0, "disagree": 3}, "on_each_pair's_order": {"agree": 2, "disagree": 0, "too_close_to_tell": 1}}, "HSE06-D3(BJ) against r²SCAN+rVV10": {"on_each_member's_sign": {"agree": 3, "disagree": 0}, "on_each_pair's_order": {"agree": 2, "disagree": 0, "too_close_to_tell": 1}, "mean_difference": -0.107, "mean_absolute_difference_as_percent_of_the_mean_size": 22.4, "mean_absolute_difference_in_changes_between_members_as_percent_of_their_mean_size": 7.5}, "rev-vdW-DF2 against r²SCAN+rVV10": {"on_each_member's_sign": {"agree": 3, "disagree": 0}, "on_each_pair's_order": {"agree": 2, "disagree": 0, "too_close_to_tell": 1}, "mean_difference": 0.08, "mean_absolute_difference_as_percent_of_the_mean_size": 16.8, "mean_absolute_difference_in_changes_between_members_as_percent_of_their_mean_size": 17.5}, "RPBE against r²SCAN+rVV10": {"on_each_member's_sign": {"agree": 0, "disagree": 3}, "on_each_pair's_order": {"agree": 2, "disagree": 0, "too_close_to_tell": 1}, "mean_difference": 0.663, "mean_absolute_difference_as_percent_of_the_mean_size": 139.2, "mean_absolute_difference_in_changes_between_members_as_percent_of_their_mean_size": 87.5}, "ωB97M-V on a cluster against r²SCAN+rVV10": {"on_each_member's_sign": {"agree": 2, "disagree": 0}, "on_each_pair's_order": {"agree": 1, "disagree": 0}, "mean_difference": -0.065, "mean_absolute_difference_as_percent_of_the_mean_size": 12.3, "mean_absolute_difference_in_changes_between_members_as_percent_of_their_mean_size": 17.5}}}, {"quantity": "the reaction energy, in eV", "methods_and_checks": [{"for": ["Cl", "H"], "about": "Plane-wave PAW DFT on slabs in the DFT code, with no zero-point terms. A learned potential proposed the structures, r²SCAN+rVV10 converged them, and any other method is a single point on those. This sort of step missed our check against measurements. Against 3 measured activation energies of hydrides' and HCl's sticking on Si(001) and Ge(001), with zero-point terms added and the lowest of our mechanisms for each, r²SCAN+rVV10 was off by 0.33 eV on average (98% of their mean size), and too low in each. On the same structures the error was 0.26 eV (77%) in HSE06-D3(BJ), 0.21 eV (62%) in rev-vdW-DF2, 0.19 eV (57%) in RPBE. An apparent activation energy of sticking is only a rough measure of the saddle's energy from the gas. RPBE has no dispersion term, so can put a state that dispersion binds, as it does a large adsorbed molecule, far too high. The methods' agreement is therefore also counted without it. A value “on a cluster” is a hybrid's on the slab, corrected to the named method on a cluster that is cut from it, and so isn't independent of that hybrid's."}, {"for": ["none"], "about": "Plane-wave PAW DFT on slabs in the DFT code, with no zero-point terms. A learned potential proposed the structures, r²SCAN+rVV10 converged them, and any other method is a single point on those. This sort of step missed our check against measurements. Against 3 measured activation energies of hydrides' and HCl's sticking on Si(001) and Ge(001), with zero-point terms added and the lowest of our mechanisms for each, r²SCAN+rVV10 was off by 0.33 eV on average (98% of their mean size), and too low in each. On the same structures the error was 0.26 eV (77%) in HSE06-D3(BJ), 0.21 eV (62%) in rev-vdW-DF2, 0.19 eV (57%) in RPBE. An apparent activation energy of sticking is only a rough measure of the saddle's energy from the gas. RPBE has no dispersion term, so can put a state that dispersion binds, as it does a large adsorbed molecule, far too high. The methods' agreement is therefore also counted without it."}], "members": [{"member": "Cl", "note": "Its own record lists a doubt.", "r²SCAN+rVV10": -1.76, "HSE06-D3(BJ)": -1.84, "rev-vdW-DF2": -1.32, "RPBE": -0.86, "ωB97M-V on a cluster": -1.8}, {"member": "H", "r²SCAN+rVV10": -1.7, "HSE06-D3(BJ)": -1.79, "rev-vdW-DF2": -1.3, "RPBE": -0.98, "ωB97M-V on a cluster": -1.77}, {"member": "none", "r²SCAN+rVV10": -1.54, "HSE06-D3(BJ)": -1.6, "rev-vdW-DF2": -1.16, "RPBE": -0.83}], "agreement": {"margin": 0.03, "all methods but RPBE and ωB97M-V on a cluster": {"on_each_member's_sign": {"agree": 3, "disagree": 0}, "on_each_pair's_order": {"agree": 2, "disagree": 0, "too_close_to_tell": 1}}, "all methods": {"on_each_member's_sign": {"agree": 3, "disagree": 0}, "on_each_pair's_order": {"agree": 1, "disagree": 1, "too_close_to_tell": 1}}, "HSE06-D3(BJ) against r²SCAN+rVV10": {"on_each_member's_sign": {"agree": 3, "disagree": 0}, "on_each_pair's_order": {"agree": 3, "disagree": 0}, "mean_difference": -0.0767, "mean_absolute_difference_as_percent_of_the_mean_size": 4.6, "mean_absolute_difference_in_changes_between_members_as_percent_of_their_mean_size": 13.6}, "rev-vdW-DF2 against r²SCAN+rVV10": {"on_each_member's_sign": {"agree": 3, "disagree": 0}, "on_each_pair's_order": {"agree": 2, "disagree": 0, "too_close_to_tell": 1}, "mean_difference": 0.407, "mean_absolute_difference_as_percent_of_the_mean_size": 24.4, "mean_absolute_difference_in_changes_between_members_as_percent_of_their_mean_size": 27.3}, "RPBE against r²SCAN+rVV10": {"on_each_member's_sign": {"agree": 3, "disagree": 0}, "on_each_pair's_order": {"agree": 1, "disagree": 1, "too_close_to_tell": 1}, "mean_difference": 0.777, "mean_absolute_difference_as_percent_of_the_mean_size": 46.6, "mean_absolute_difference_in_changes_between_members_as_percent_of_their_mean_size": 86.4}, "ωB97M-V on a cluster against r²SCAN+rVV10": {"on_each_member's_sign": {"agree": 2, "disagree": 0}, "on_each_pair's_order": {"agree": 0, "disagree": 0, "too_close_to_tell": 1}, "mean_difference": -0.055, "mean_absolute_difference_as_percent_of_the_mean_size": 3.2, "mean_absolute_difference_in_changes_between_members_as_percent_of_their_mean_size": 50.0}}}]}